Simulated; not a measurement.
{"formula": "CaAl4Te7", "space_group": "Pmn2_1", "property": "lattice thermal conductivity", "of": {"temperature_K": 300}, "method": {"name": "the phonons' Boltzmann equation with three-phonon, four-phonon and isotope scattering, and wave-like tunnelling between branches, on forces from r²SCAN+rVV10", "program": "The DFT code, phono3py 4.13 and FourPhonon 1.3, with our own scripts for the force constants", "known_error": "In our test of r²SCAN near 300 K on 44 crystals that are bonded in three dimensions, it lay typically 13% above single crystals' measured values and 50% above polycrystals', and one in ten was off by a factor of 2."}, "notes": ["The crystal is taken as perfectly ordered, and any mixing of its elements on one kind of site, as in a solid solution, would usually lower the conductivity, and greatly if their masses differ widely.", "The conductivity is a mean over directions, for the perfect lattice as it is at 0 K, whether or not that survives to this temperature.", "The force constants were fitted to the forces in 70 randomly displaced supercells, with Born charges found by perturbation theory with r²SCAN.", "The strongest bonds set the cubic forces' share, which says little of a loosely held atom.", "The carriers' medians are weighted by the heat that each mode carries, and that of the free path needn't be the product of the other two. These medians follow whichever modes still carry the heat, so more scattering can raise them.", "Branches are counted from the lowest at each wavevector.", "The phonons' mesh has 243 wavevectors, and a listed mode's share of the heat is that of all its equivalent wavevectors together. The modes nearest Γ also stand for the longer waves that the mesh misses, so their shares, and those of the lowest frequencies, depend on the mesh.", "Tunnelling between branches is in the conductivity, and is left out of the shares of the heat and of the medians.", "An element's sites are numbered in the order in which the structure lists them.", "Wavevectors q are in the reciprocal axes of the conventional cell.", "The values leave out spin–orbit coupling.", "The remaining notes are on the crystal's structure and ground state.", "The gap in r²SCAN+rVV10 is typically 20 to 30% too narrow, by our tests.", "With spin–orbit coupling a gap in r²SCAN+rVV10 is usually too narrow, so it needn't be nearer the real one than the gap without."], "caution": "The crystal's structure or ground state is in some doubt; see the notes after the results.", "values": {"conductivity_W_per_m_K": 1.6, "conductivity_by_axis_W_per_m_K": {"a": 1.0, "b": 1.8, "c": 1.9}, "isotopically_pure_conductivity_W_per_m_K": 1.6, "conductivity_in_100_nm_grains_W_per_m_K": 1.0, "conductivity_by_axis_within_one_100_nm_grain_W_per_m_K": {"a": 0.69, "b": 1.2, "c": 1.2}, "frequency_below_which_heat_is_carried_in_100_nm_grains_cm-1": {"50%": 34, "90%": 93}, "percent_of_heat_by_the_lowest_three_branches_in_100_nm_grains": 48, "lattice_thermal_diffusivity_mm2_per_s": 1.4, "isochoric_heat_capacity_MJ_per_m3_K": 1.12, "heat_carriers": {"median_free_path_nm": 36, "median_speed_km_per_s": 1.5, "median_lifetime_ps": 23, "percent_of_heat_capacity_that_carries_half_the_heat": 0.92}, "frequency_below_which_heat_is_carried_cm-1": {"50%": 26, "90%": 83}, "percent_of_heat_by_frequency_cm-1": {"0 to 20": 39, "20 to 40": 36, "40 to 60": 10, "60 to 80": 5, "80 to 100": 6, "100 to 120": 0, "over 120": 5}, "percent_of_heat_by_branch": {"1": 23, "2": 23, "3": 17, "4": 7, "5": 6, "6": 3, "7 to 72": 22}, "modes_that_carry_the_most_heat": [{"branch": 3, "at": "q = (0, 0, 1/9)", "equivalent_wavevectors": 2, "frequency_cm-1": 17, "speed_km_per_s": 3.1, "lifetime_ps": 81, "percent_of_heat": 3.7}, {"branch": 3, "at": "q = (0, 1/9, 0)", "equivalent_wavevectors": 2, "frequency_cm-1": 17, "speed_km_per_s": 3.1, "lifetime_ps": 69, "percent_of_heat": 3.1}, {"branch": 3, "at": "q = (0, 1/9, 1/9)", "equivalent_wavevectors": 4, "frequency_cm-1": 20, "speed_km_per_s": 2.5, "lifetime_ps": 52, "percent_of_heat": 2.8}, {"branch": 2, "at": "q = (0, 1/9, 1/9)", "equivalent_wavevectors": 4, "frequency_cm-1": 17, "speed_km_per_s": 2.1, "lifetime_ps": 73, "percent_of_heat": 2.8}, {"branch": 1, "at": "q = (1/3, 1/9, 1/9)", "equivalent_wavevectors": 8, "frequency_cm-1": 16, "speed_km_per_s": 1.5, "lifetime_ps": 70, "percent_of_heat": 2.7}, {"branch": 2, "at": "q = (1/3, 0, 1/9)", "equivalent_wavevectors": 4, "frequency_cm-1": 15, "speed_km_per_s": 1.6, "lifetime_ps": 78, "percent_of_heat": 2.1}, {"branch": 2, "at": "q = (1/3, 1/9, 0)", "equivalent_wavevectors": 4, "frequency_cm-1": 15, "speed_km_per_s": 1.6, "lifetime_ps": 78, "percent_of_heat": 2.0}, {"branch": 2, "at": "q = (1/3, 0, 0)", "equivalent_wavevectors": 2, "frequency_cm-1": 12, "speed_km_per_s": 1.7, "lifetime_ps": 100, "percent_of_heat": 1.9}], "heat_capacity_weighted_anharmonic_linewidth_percent_of_frequency": 1.4, "cubic_forces_at_classical_thermal_displacements_percent_of_harmonic": 19, "four_phonon_percent_of_heat_carrying_phonons_scattering": 8, "tunnelling_percent_of_conductivity": 7}, "structure": {"cell": {"a": 17.007, "b": 7.029, "c": 6.906}, "sites": [["Ca", "2a", 0, 0.0642, 0], ["Al", "4b", 0.1212, 0.6464, 0.1997], ["Al", "4b", 0.2494, 0.8417, 0.7089], ["Te", "2a", 0, 0.8105, 0.3619], ["Te", "4b", 0.1133, 0.7179, 0.8295], ["Te", "4b", 0.1146, 0.2921, 0.3098], ["Te", "4b", 0.2451, 0.2023, 0.8231]], "relaxed_in": "r²SCAN+rVV10", "starting_structure": "a calculated one from the Alexandria database"}, "ground_state": {"method": "r²SCAN+rVV10", "program": "dft", "energy_above_hull_meV_per_atom": 59, "magnetic_order": "none"}, "notes_on_the_results": {"notes": ["The conductivity would be 9% higher without four-phonon scattering, and 1% lower in the relaxation-time approximation.", "Our own correction for the longest sound waves, which phono3py's mesh samples poorly, gives 13% of the conductivity.", "The grains' walls are taken to scatter every phonon. The conductivity in grains includes 0.11 W/(m K) of tunnelling, which was calculated again with the walls' scattering added to the modes' widths. The values by axis within one grain include tunnelling.", "Tunnelling isn't calculated again for the mean values without four-phonon scattering and with one isotope of each element, but is held at 0.11 W/(m K).", "By the fitted force constants, the lowest optical mode at Γ is 29 cm⁻¹, moving the atoms mostly along c, with 88% of its kinetic energy on Te (36% on Te3 and 29% on Te4) and 10% on Al; and the lowest mode of the waves that double the cell, at q = (1/2, 0, 0), is 15 cm⁻¹, with 86% of its kinetic energy on Te (26% on Te2 and 26% on Te3). Under 40 cm⁻¹ the fit can be off by tens of cm⁻¹, and can hide a weak instability. A mode can be low because its atoms are heavy, so these shares needn't show which atom is held most loosely.", "A separate calculation of its harmonic spectrum, by frozen waves, found no imaginary mode at its own wavevectors.", "The remaining notes are on the crystal's structure and ground state.", "The ground state's band edges weren't searched for again with spin–orbit coupling, so its gap with that may be too wide."]}, "run_times": {"this_property": ["Drawing of randomly displaced supercells: 2 s on 4 vCPUs (AMD EPYC).", "r²SCAN+rVV10 single point, 74 runs: from 14 s (72 atoms, 4 k-points) to 98 s (120 atoms, 8 k-points) on 16 vCPUs (Intel Xeon), summing to 47 min.", "r²SCAN DFPT permittivity and Born charges with their ground state (24 atoms, 18 k-points, 50-point k-mesh for the density and further k-points of its own for the field's response): 2.5 min on 16 vCPUs (Intel Xeon).", "phono3py and FourPhonon, phonon Boltzmann transport with three-phonon scattering and randomly sampled four-phonon processes, after a fit of force constants to given forces (24 atoms, 243 three-phonon q-points): 8.2 min on 16 vCPUs (AMD EPYC).", "Together these used 15 vCPU-hours."]}}